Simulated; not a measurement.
{"formula": "BeAl2Po4", "space_group": "I-4", "property": "effective masses", "method": {"name": "r²SCAN+rVV10 without spin–orbit coupling or phonons, as the bare bands' conductivity masses, averaged over each edge's carriers at 300 K", "program": "The DFT code and BoltzTraP2 26.3.1", "known_error": "In our tests on two lead chalcogenides, of whose gaps spin–orbit coupling takes much, masses without it were about four times the measured ones or more."}, "notes": ["A carrier's mass is the harmonic mean over directions.", "The distance to the next band is the least at one k-point, among the states within 0.1 eV of the edge.", "Spin–orbit coupling splits a degenerate valence top, and can make the holes' density-of-states mass lighter.", "The remaining notes are on the crystal's structure and ground state.", "Nearly all the compounds of Po from which the hull is built are copies of like elements' compounds, so a missing competing phase is likelier than usual.", "Without spin–orbit coupling, the gap in r²SCAN+rVV10 of a compound of Pb, Bi or Po can be far wider than the real one, as it is in PbTe and Bi₂Te₃.", "With spin–orbit coupling a gap in r²SCAN+rVV10 is usually too narrow, so it needn't be nearer the real one than the gap without."], "caution": "Some of these results are doubtful; see the notes after them.", "structure": {"cell": {"a": 6.035, "c": 12.092}, "sites": [["Be", "2a", 0, 0, 0], ["Al", "2b", 0, 0, 0.5], ["Al", "2c", 0, 0.5, 0.25], ["Po", "8g", 0.2164, 0.2581, 0.8703]], "relaxed_in": "r²SCAN+rVV10", "starting_structure": "a guess, made by putting other elements into another crystal's structure, with its cell estimated from like compounds, by learned potentials and a fit to DFT's volumes"}, "values": {"electron_mass_mₑ": 0.14, "electron_masses_by_direction_mₑ": {"in the ab plane": 0.11, "along c": 0.34}, "electron_density_of_states_mass_mₑ": 0.14, "effective_density_of_conduction_states_at_300_K_per_cm3": 1.4e+18, "conduction_bottom_at": "Γ", "distance_to_the_next_conduction_band_eV": 0.35, "hole_mass_mₑ": 0.43, "hole_masses_by_direction_mₑ": {"in the ab plane": 0.4, "along c": 0.51}, "hole_density_of_states_mass_mₑ": 1.3, "effective_density_of_valence_states_at_300_K_per_cm3": 3.6e+19, "valence_top_at": "Γ", "distance_to_the_next_valence_band_eV": 0.0}, "ground_state": {"method": "r²SCAN+rVV10", "program": "dft", "energy_above_hull_meV_per_atom": 0, "magnetic_order": "none"}, "notes_on_the_results": {"notes": ["Spin–orbit coupling, which is left out, takes much of HSE06's gap, so the real masses may be far from these, and even several times lighter.", "Two bands meet at the valence top, to within 5 meV."]}, "run_times": {"this_property": ["r²SCAN+rVV10 single point with band energies (7 atoms, 4×4×4 k-mesh, bands at 39 k-points): 37 s on 4 vCPUs (Intel Xeon).", "r²SCAN+rVV10 single point with band energies, 5 runs (7 atoms, 4×4×4 k-mesh): from 26 s (bands at 267 k-points) to 50 s (bands at 320 k-points) on 16 vCPUs (Intel Xeon), summing to 3.4 min.", "BoltzTraP2, band interpolation and Boltzmann transport (7 atoms, 7 bands, 742 irreducible k-points): 24 s on 4 vCPUs (Intel Xeon).", "Together these used 58 vCPU-minutes."]}}